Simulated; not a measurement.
{"formula": "Zr4Rh3Pd", "space_group": "Pm", "property": "optical response and colour of a metal", "method": {"name": "r²SCAN", "program": "dft", "known_error": "In our tests on 21 metals, its reflectance near 633 nm missed the measured one by 4 percentage points in the median, but by 19 to 28 in copper, TiN and AuAl₂, and in an earlier test by 38 in VN."}, "notes": ["The spectrum is that of independent particles, without local fields or spin–orbit coupling. The free electrons' damping isn't calculated, but taken as 0.1 eV. The transitions between bands are smeared by 0.1 eV, and their lifetimes, which would smooth peaks and dips, are left out.", "A reflectance is a flat surface's at normal incidence, and the colour is that of its mirror reflection in daylight. They and ε are means over polarisations. The film is free-standing and has that mean ε, and the sunlight is AM1.5G. The sphere is far smaller than the wavelength, and a value for a range is a mean over photon energy.", "The lowest plasmon is taken as the first energy at which ε₁ rises through zero with an ε₂ under 2, or under 5 if that zero is sharp. The strongest peak of energy loss can lie far higher. Over 8 eV ε₁ often grazes zero, so the plasmon can be many eV wide, and another zero could have counted. Its energy hasn't been tested against measurement."], "structure": {"cell": {"a": 5.339, "b": 4.438, "c": 6.183, "beta": 90.21}, "sites": [["Zr", "1a", 0, 0, 0], ["Zr", "1a", 0.22, 0, 0.5126], ["Zr", "1b", 0.5014, 0.5, 0.1531], ["Zr", "1b", 0.714, 0.5, 0.6571], ["Rh", "1a", 0.5296, 0, 0.8819], ["Rh", "1a", 0.6901, 0, 0.3753], ["Rh", "1b", 0.1926, 0.5, 0.785], ["Pd", "1b", 0.0172, 0.5, 0.286]], "relaxed_in": "r²SCAN", "starting_structure": "a guess, made by putting other elements into another crystal's structure, and relaxing or resizing it with learned potentials"}, "values": {"unscreened_plasma_energy_of_free_electrons_eV": 3.14, "least_unscreened_plasma_energy_over_polarisations_eV": 3.01, "polarisation_of_plasmon_and_onset": "none, as they are those of the mean ε", "lowest_plasmon_eV": 12.88, "interband_onset_eV": null, "reflectance_percent": {"450 nm": 50, "550 nm": 51, "633 nm": 52, "650 nm": 52}, "permittivity_at_633_nm": {"ε1": 4.0, "ε2": 21}, "interband_ε2": {"0.5 eV": 62, "0.75 eV": 46, "1 eV": 36, "1.25 eV": 26, "1.5 eV": 24, "2 eV": 20, "3 eV": 18, "5 eV": 13}, "colour_CIELAB": {"L*": 77, "a*": 0, "b*": 1, "C*": 1}, "sunlight_absorbed_by_an_opaque_piece_percent": 45, "daylight_through_a_10_nm_film_percent": 22, "width_of_hyperbolic_range_eV": 0.0, "absorption_of_a_small_sphere_in_water_um2_per_um3": {"400 to 700 nm": 12, "700 to 1350 nm": 5.1}, "mean_interband_ε2_from_800_to_2500_nm": 37}, "ground_state": {"method": "r²SCAN", "program": "dft", "energy_above_hull_meV_per_atom": 1, "magnetic_order": "none"}, "notes_on_the_results": {"notes": ["The free electrons' plasma energy is 3.14 eV (3.2 nearly perpendicular to the bc plane, 3.2 at 6° from c and 3.0 along b). The mean ε₁ first rises through zero at 1.19 eV, but with an ε₂ of 28 that is too damped to count as a plasmon. The lowest zero that is sharp, or has little loss, is the plasmon at 12.88 eV.", "The mean ε₂ of the transitions between bands is already over 1 at 0.3 eV, the lowest energy that is looked at, so no onset is given. A clear window, in which it stays under 1 just above the plasmon, is looked for only where the plasmon lies under 5 eV.", "At 633 nm, by axis, ε is −1.5 + 23i at 11° from c, 4.2 + 21i at 11° from a and 9.4 + 19i along b. Depending on the polarisation, the reflectance runs from 47 to 57%, a contrast of 10 points.", "The absorption of a small sphere of it in water has no strong, clear peak between 0.5 and 5 eV, but rises to 43 μm² per μm³ by 5 eV. The sphere's plasmon needs ε₁ near −3.5 and a small ε₂.", "From 1.70 eV to 2.71 eV, ε₁ is negative for one polarisation and positive for another, and that is the widest of several such stretches. But to count as hyperbolic it has to be larger in size than ε₂ in both, and no such range is 0.05 eV wide. Within that stretch it comes nearest at 2.52 eV, where ε is −1.8 + 18i at 14° from c and 8.0 + 21i along b."]}, "run_times": {"this_property": ["r²SCAN single point with independent-particle optics (8 atoms, 392 k-points, 84 empty bands, k·p interpolation between the k-points): 23 min on 16 vCPUs (AMD EPYC)."]}}